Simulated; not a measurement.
{"series": "A molecule breaks one of a surface atom's bonds (the proton's relay: none; the surface: amorphous SiO₂ with 4.1 OH per nm²; the site: 1; the bond: to *O (a back bond); the atom's end groups: F₂; the atom's bonds to the solid: 2; the earlier steps: 1 × HF)", "what_changes": "the etchant", "about": "These values are gathered from the members' own records, and the series may have further members that aren't given here. A pair of members is compared in the methods that have both. The methods disagree on it if two put it in opposite orders, each by more than any stated margin, and it's otherwise too close to tell if one is within that margin. Signs are counted likewise. A percentage is null where the mean size is within the margin. Agreement between methods doesn't show that they're right.", "quantities": [{"quantity": "the barrier from the lowest earlier minimum on the surface to the saddle, in eV", "methods_and_checks": ["Plane-wave PAW DFT on slabs in the DFT code, with no zero-point terms. A learned potential proposed the structures, r²SCAN+rVV10 converged them, and any other method is a single point on those. Where 17 saddles from the same search were set against experiments, mostly for small molecules on silicon and metals, r²SCAN+rVV10's energy from the gas was off by 0.38 eV on average (70% of their mean size), and too low in 16. Against seven measured activation energies of eliminations from silanes, halodisilanes and germanes in the gas, r²SCAN+rVV10 with zero-point terms was off by 0.18 eV on average (8%), and missed our mark on the changes between like reactions (0.28 eV off, or about 100% of their mean size). On those molecules ωB97M-V (7%) and CCSD(T) (5%) met our marks. The highest step of one atom's removal didn't predict the measured activation energies of eight whole etches of Si and SiO₂, and missed our mark. Three of those, all by halogens or their atoms, had a stage for which no path to a stable product was found, and the other five were off by 0.8 eV on average (about 80%). RPBE has no dispersion term, so can put a state that dispersion binds, as it does a large adsorbed molecule, far too high. The methods' agreement is therefore also counted without it. A value “on a cluster” is a hybrid's on the slab, corrected to the named method on a cluster that is cut from it, and so isn't independent of that hybrid's."], "members": [{"member": "HCl", "note": "Its own record lists a doubt.", "r²SCAN+rVV10": 1.33, "CCSD(T) on a cluster": 1.57, "HSE06-D3(BJ)": 1.44, "rev-vdW-DF2": 1.32, "RPBE": 1.39, "ωB97M-V": 1.45}, {"member": "HF", "note": "Its own record lists a doubt.", "r²SCAN+rVV10": 1.34, "CCSD(T) on a cluster": 1.53, "HSE06-D3(BJ)": 1.43, "rev-vdW-DF2": 1.32, "RPBE": 1.41, "ωB97M-V": 1.43}, {"member": "H₂O", "note": "Its own record lists a doubt.", "r²SCAN+rVV10": 1.23, "CCSD(T) on a cluster": 1.43, "HSE06-D3(BJ)": 1.32, "rev-vdW-DF2": 1.21, "RPBE": 1.44, "ωB97M-V": 1.33}], "agreement": {"margin": 0.03, "all methods but CCSD(T) on a cluster and RPBE": {"on_each_member's_sign": {"agree": 3, "disagree": 0}, "on_each_pair's_order": {"agree": 2, "disagree": 0, "too_close_to_tell": 1}}, "all methods": {"on_each_member's_sign": {"agree": 3, "disagree": 0}, "on_each_pair's_order": {"agree": 0, "disagree": 1, "too_close_to_tell": 2}}, "HSE06-D3(BJ) against r²SCAN+rVV10": {"on_each_member's_sign": {"agree": 3, "disagree": 0}, "on_each_pair's_order": {"agree": 2, "disagree": 0, "too_close_to_tell": 1}, "mean_difference": 0.0967, "mean_absolute_difference_as_percent_of_the_mean_size": 7.4, "mean_absolute_difference_in_changes_between_members_as_percent_of_their_mean_size": 18.2}, "rev-vdW-DF2 against r²SCAN+rVV10": {"on_each_member's_sign": {"agree": 3, "disagree": 0}, "on_each_pair's_order": {"agree": 2, "disagree": 0, "too_close_to_tell": 1}, "mean_difference": -0.0167, "mean_absolute_difference_as_percent_of_the_mean_size": 1.3, "mean_absolute_difference_in_changes_between_members_as_percent_of_their_mean_size": 9.1}, "ωB97M-V against r²SCAN+rVV10": {"on_each_member's_sign": {"agree": 3, "disagree": 0}, "on_each_pair's_order": {"agree": 2, "disagree": 0, "too_close_to_tell": 1}, "mean_difference": 0.103, "mean_absolute_difference_as_percent_of_the_mean_size": 7.9, "mean_absolute_difference_in_changes_between_members_as_percent_of_their_mean_size": 27.3}, "CCSD(T) on a cluster against r²SCAN+rVV10": {"on_each_member's_sign": {"agree": 3, "disagree": 0}, "on_each_pair's_order": {"agree": 2, "disagree": 0, "too_close_to_tell": 1}, "mean_difference": 0.21, "mean_absolute_difference_as_percent_of_the_mean_size": 16.2, "mean_absolute_difference_in_changes_between_members_as_percent_of_their_mean_size": 45.5}, "RPBE against r²SCAN+rVV10": {"on_each_member's_sign": {"agree": 3, "disagree": 0}, "on_each_pair's_order": {"agree": 0, "disagree": 1, "too_close_to_tell": 2}, "mean_difference": 0.113, "mean_absolute_difference_as_percent_of_the_mean_size": 8.7, "mean_absolute_difference_in_changes_between_members_as_percent_of_their_mean_size": 136.4}}}, {"quantity": "the largest rise on the whole way from the reactants to the products, any desorption included, in eV", "methods_and_checks": ["Plane-wave PAW DFT on slabs in the DFT code, with no zero-point terms. A learned potential proposed the structures, r²SCAN+rVV10 converged them, and any other method is a single point on those. Where 17 saddles from the same search were set against experiments, mostly for small molecules on silicon and metals, r²SCAN+rVV10's energy from the gas was off by 0.38 eV on average (70% of their mean size), and too low in 16. Against seven measured activation energies of eliminations from silanes, halodisilanes and germanes in the gas, r²SCAN+rVV10 with zero-point terms was off by 0.18 eV on average (8%), and missed our mark on the changes between like reactions (0.28 eV off, or about 100% of their mean size). On those molecules ωB97M-V (7%) and CCSD(T) (5%) met our marks. The highest step of one atom's removal didn't predict the measured activation energies of eight whole etches of Si and SiO₂, and missed our mark. Three of those, all by halogens or their atoms, had a stage for which no path to a stable product was found, and the other five were off by 0.8 eV on average (about 80%). RPBE has no dispersion term, so can put a state that dispersion binds, as it does a large adsorbed molecule, far too high. The methods' agreement is therefore also counted without it. A value “on a cluster” is a hybrid's on the slab, corrected to the named method on a cluster that is cut from it, and so isn't independent of that hybrid's."], "members": [{"member": "HCl", "note": "Its own record lists a doubt.", "r²SCAN+rVV10": 1.33, "CCSD(T) on a cluster": 1.57, "HSE06-D3(BJ)": 1.44, "rev-vdW-DF2": 1.32, "RPBE": 1.39, "ωB97M-V": 1.45}, {"member": "HF", "note": "Its own record lists a doubt.", "r²SCAN+rVV10": 1.34, "CCSD(T) on a cluster": 1.53, "HSE06-D3(BJ)": 1.43, "rev-vdW-DF2": 1.32, "RPBE": 1.41, "ωB97M-V": 1.43}, {"member": "H₂O", "note": "Its own record lists a doubt.", "r²SCAN+rVV10": 1.23, "CCSD(T) on a cluster": 1.43, "HSE06-D3(BJ)": 1.32, "rev-vdW-DF2": 1.21, "RPBE": 1.44, "ωB97M-V": 1.33}], "agreement": {"margin": 0.03, "all methods but CCSD(T) on a cluster and RPBE": {"on_each_member's_sign": {"agree": 3, "disagree": 0}, "on_each_pair's_order": {"agree": 2, "disagree": 0, "too_close_to_tell": 1}}, "all methods": {"on_each_member's_sign": {"agree": 3, "disagree": 0}, "on_each_pair's_order": {"agree": 0, "disagree": 1, "too_close_to_tell": 2}}, "HSE06-D3(BJ) against r²SCAN+rVV10": {"on_each_member's_sign": {"agree": 3, "disagree": 0}, "on_each_pair's_order": {"agree": 2, "disagree": 0, "too_close_to_tell": 1}, "mean_difference": 0.0967, "mean_absolute_difference_as_percent_of_the_mean_size": 7.4, "mean_absolute_difference_in_changes_between_members_as_percent_of_their_mean_size": 18.2}, "rev-vdW-DF2 against r²SCAN+rVV10": {"on_each_member's_sign": {"agree": 3, "disagree": 0}, "on_each_pair's_order": {"agree": 2, "disagree": 0, "too_close_to_tell": 1}, "mean_difference": -0.0167, "mean_absolute_difference_as_percent_of_the_mean_size": 1.3, "mean_absolute_difference_in_changes_between_members_as_percent_of_their_mean_size": 9.1}, "ωB97M-V against r²SCAN+rVV10": {"on_each_member's_sign": {"agree": 3, "disagree": 0}, "on_each_pair's_order": {"agree": 2, "disagree": 0, "too_close_to_tell": 1}, "mean_difference": 0.103, "mean_absolute_difference_as_percent_of_the_mean_size": 7.9, "mean_absolute_difference_in_changes_between_members_as_percent_of_their_mean_size": 27.3}, "CCSD(T) on a cluster against r²SCAN+rVV10": {"on_each_member's_sign": {"agree": 3, "disagree": 0}, "on_each_pair's_order": {"agree": 2, "disagree": 0, "too_close_to_tell": 1}, "mean_difference": 0.21, "mean_absolute_difference_as_percent_of_the_mean_size": 16.2, "mean_absolute_difference_in_changes_between_members_as_percent_of_their_mean_size": 45.5}, "RPBE against r²SCAN+rVV10": {"on_each_member's_sign": {"agree": 3, "disagree": 0}, "on_each_pair's_order": {"agree": 0, "disagree": 1, "too_close_to_tell": 2}, "mean_difference": 0.113, "mean_absolute_difference_as_percent_of_the_mean_size": 8.7, "mean_absolute_difference_in_changes_between_members_as_percent_of_their_mean_size": 136.4}}}, {"quantity": "the saddle's energy from the gas, in eV", "methods_and_checks": ["Plane-wave PAW DFT on slabs in the DFT code, with no zero-point terms. A learned potential proposed the structures, r²SCAN+rVV10 converged them, and any other method is a single point on those. Where 17 saddles from the same search were set against experiments, mostly for small molecules on silicon and metals, r²SCAN+rVV10's energy from the gas was off by 0.38 eV on average (70% of their mean size), and too low in 16. Against seven measured activation energies of eliminations from silanes, halodisilanes and germanes in the gas, r²SCAN+rVV10 with zero-point terms was off by 0.18 eV on average (8%), and missed our mark on the changes between like reactions (0.28 eV off, or about 100% of their mean size). On those molecules ωB97M-V (7%) and CCSD(T) (5%) met our marks. The highest step of one atom's removal didn't predict the measured activation energies of eight whole etches of Si and SiO₂, and missed our mark. Three of those, all by halogens or their atoms, had a stage for which no path to a stable product was found, and the other five were off by 0.8 eV on average (about 80%). RPBE has no dispersion term, so can put a state that dispersion binds, as it does a large adsorbed molecule, far too high. The methods' agreement is therefore also counted without it. A value “on a cluster” is a hybrid's on the slab, corrected to the named method on a cluster that is cut from it, and so isn't independent of that hybrid's."], "members": [{"member": "HCl", "note": "Its own record lists a doubt.", "r²SCAN+rVV10": 0.92, "CCSD(T) on a cluster": 1.2, "HSE06-D3(BJ)": 0.98, "rev-vdW-DF2": 0.93, "RPBE": 1.36, "ωB97M-V": 1.07}, {"member": "HF", "note": "Its own record lists a doubt.", "r²SCAN+rVV10": 0.67, "CCSD(T) on a cluster": 0.94, "HSE06-D3(BJ)": 0.83, "rev-vdW-DF2": 0.71, "RPBE": 1.13, "ωB97M-V": 0.82}, {"member": "H₂O", "note": "Its own record lists a doubt.", "r²SCAN+rVV10": 0.51, "CCSD(T) on a cluster": 0.77, "HSE06-D3(BJ)": 0.62, "rev-vdW-DF2": 0.54, "RPBE": 1.11, "ωB97M-V": 0.65}], "agreement": {"margin": 0.03, "all methods but CCSD(T) on a cluster and RPBE": {"on_each_member's_sign": {"agree": 3, "disagree": 0}, "on_each_pair's_order": {"agree": 3, "disagree": 0}}, "all methods": {"on_each_member's_sign": {"agree": 3, "disagree": 0}, "on_each_pair's_order": {"agree": 2, "disagree": 0, "too_close_to_tell": 1}}, "HSE06-D3(BJ) against r²SCAN+rVV10": {"on_each_member's_sign": {"agree": 3, "disagree": 0}, "on_each_pair's_order": {"agree": 3, "disagree": 0}, "mean_difference": 0.11, "mean_absolute_difference_as_percent_of_the_mean_size": 15.7, "mean_absolute_difference_in_changes_between_members_as_percent_of_their_mean_size": 24.4}, "rev-vdW-DF2 against r²SCAN+rVV10": {"on_each_member's_sign": {"agree": 3, "disagree": 0}, "on_each_pair's_order": {"agree": 3, "disagree": 0}, "mean_difference": 0.0267, "mean_absolute_difference_as_percent_of_the_mean_size": 3.8, "mean_absolute_difference_in_changes_between_members_as_percent_of_their_mean_size": 7.3}, "ωB97M-V against r²SCAN+rVV10": {"on_each_member's_sign": {"agree": 3, "disagree": 0}, "on_each_pair's_order": {"agree": 3, "disagree": 0}, "mean_difference": 0.147, "mean_absolute_difference_as_percent_of_the_mean_size": 21.0, "mean_absolute_difference_in_changes_between_members_as_percent_of_their_mean_size": 2.4}, "CCSD(T) on a cluster against r²SCAN+rVV10": {"on_each_member's_sign": {"agree": 3, "disagree": 0}, "on_each_pair's_order": {"agree": 3, "disagree": 0}, "mean_difference": 0.27, "mean_absolute_difference_as_percent_of_the_mean_size": 38.6, "mean_absolute_difference_in_changes_between_members_as_percent_of_their_mean_size": 4.9}, "RPBE against r²SCAN+rVV10": {"on_each_member's_sign": {"agree": 3, "disagree": 0}, "on_each_pair's_order": {"agree": 2, "disagree": 0, "too_close_to_tell": 1}, "mean_difference": 0.5, "mean_absolute_difference_as_percent_of_the_mean_size": 71.4, "mean_absolute_difference_in_changes_between_members_as_percent_of_their_mean_size": 39.0}}}, {"quantity": "the adsorption energy, in eV", "methods_and_checks": ["Plane-wave PAW DFT on slabs in the DFT code, with no zero-point terms. A learned potential proposed the structures, r²SCAN+rVV10 converged them, and any other method is a single point on those. Where 17 saddles from the same search were set against experiments, mostly for small molecules on silicon and metals, r²SCAN+rVV10's energy from the gas was off by 0.38 eV on average (70% of their mean size), and too low in 16. Against seven measured activation energies of eliminations from silanes, halodisilanes and germanes in the gas, r²SCAN+rVV10 with zero-point terms was off by 0.18 eV on average (8%), and missed our mark on the changes between like reactions (0.28 eV off, or about 100% of their mean size). On those molecules ωB97M-V (7%) and CCSD(T) (5%) met our marks. The highest step of one atom's removal didn't predict the measured activation energies of eight whole etches of Si and SiO₂, and missed our mark. Three of those, all by halogens or their atoms, had a stage for which no path to a stable product was found, and the other five were off by 0.8 eV on average (about 80%). RPBE has no dispersion term, so can put a state that dispersion binds, as it does a large adsorbed molecule, far too high. The methods' agreement is therefore also counted without it. A value “on a cluster” is a hybrid's on the slab, corrected to the named method on a cluster that is cut from it, and so isn't independent of that hybrid's."], "members": [{"member": "HCl", "note": "Its own record lists a doubt.", "CCSD(T) on a cluster": -0.38, "HSE06-D3(BJ)": -0.45, "rev-vdW-DF2": -0.39, "RPBE": -0.03, "ωB97M-V": -0.38}, {"member": "HF", "note": "Its own record lists a doubt.", "r²SCAN+rVV10": -0.68, "CCSD(T) on a cluster": -0.59, "HSE06-D3(BJ)": -0.61, "rev-vdW-DF2": -0.61, "RPBE": -0.28, "ωB97M-V": -0.6}, {"member": "H₂O", "note": "Its own record lists a doubt.", "CCSD(T) on a cluster": -0.67, "HSE06-D3(BJ)": -0.7, "rev-vdW-DF2": -0.67, "RPBE": -0.33, "ωB97M-V": -0.67}]}, {"quantity": "the reaction energy, in eV", "methods_and_checks": ["Plane-wave PAW DFT on slabs in the DFT code, with no zero-point terms. A learned potential proposed the structures, r²SCAN+rVV10 converged them, and any other method is a single point on those. Where 17 saddles from the same search were set against experiments, mostly for small molecules on silicon and metals, r²SCAN+rVV10's energy from the gas was off by 0.38 eV on average (70% of their mean size), and too low in 16. Against seven measured activation energies of eliminations from silanes, halodisilanes and germanes in the gas, r²SCAN+rVV10 with zero-point terms was off by 0.18 eV on average (8%), and missed our mark on the changes between like reactions (0.28 eV off, or about 100% of their mean size). On those molecules ωB97M-V (7%) and CCSD(T) (5%) met our marks. The highest step of one atom's removal didn't predict the measured activation energies of eight whole etches of Si and SiO₂, and missed our mark. Three of those, all by halogens or their atoms, had a stage for which no path to a stable product was found, and the other five were off by 0.8 eV on average (about 80%). RPBE has no dispersion term, so can put a state that dispersion binds, as it does a large adsorbed molecule, far too high. The methods' agreement is therefore also counted without it. A value “on a cluster” is a hybrid's on the slab, corrected to the named method on a cluster that is cut from it, and so isn't independent of that hybrid's."], "members": [{"member": "HCl", "note": "Its own record lists a doubt. It's to the lowest product found. The path's own is -0.03 eV in r²SCAN+rVV10.", "r²SCAN+rVV10": -0.13, "CCSD(T) on a cluster": 0.0, "HSE06-D3(BJ)": -0.11, "rev-vdW-DF2": -0.11, "RPBE": 0.01, "ωB97M-V": -0.08}, {"member": "HF", "note": "Its own record lists a doubt.", "r²SCAN+rVV10": -0.69, "CCSD(T) on a cluster": -0.6, "HSE06-D3(BJ)": -0.58, "rev-vdW-DF2": -0.62, "RPBE": -0.48, "ωB97M-V": -0.62}, {"member": "H₂O", "note": "Its own record lists a doubt. It's to the lowest product found, which is at another bond or site than the path. The path's own is -0.20 eV in r²SCAN+rVV10.", "r²SCAN+rVV10": -0.51, "CCSD(T) on a cluster": -0.4, "HSE06-D3(BJ)": -0.46, "rev-vdW-DF2": -0.46, "RPBE": -0.13, "ωB97M-V": -0.44}], "agreement": {"margin": 0.03, "all methods but CCSD(T) on a cluster and RPBE": {"on_each_member's_sign": {"agree": 3, "disagree": 0}, "on_each_pair's_order": {"agree": 3, "disagree": 0}}, "all methods": {"on_each_member's_sign": {"agree": 2, "disagree": 0, "too_close_to_tell": 1}, "on_each_pair's_order": {"agree": 3, "disagree": 0}}, "HSE06-D3(BJ) against r²SCAN+rVV10": {"on_each_member's_sign": {"agree": 3, "disagree": 0}, "on_each_pair's_order": {"agree": 3, "disagree": 0}, "mean_difference": 0.06, "mean_absolute_difference_as_percent_of_the_mean_size": 13.5, "mean_absolute_difference_in_changes_between_members_as_percent_of_their_mean_size": 16.1}, "rev-vdW-DF2 against r²SCAN+rVV10": {"on_each_member's_sign": {"agree": 3, "disagree": 0}, "on_each_pair's_order": {"agree": 3, "disagree": 0}, "mean_difference": 0.0467, "mean_absolute_difference_as_percent_of_the_mean_size": 10.5, "mean_absolute_difference_in_changes_between_members_as_percent_of_their_mean_size": 8.9}, "ωB97M-V against r²SCAN+rVV10": {"on_each_member's_sign": {"agree": 3, "disagree": 0}, "on_each_pair's_order": {"agree": 3, "disagree": 0}, "mean_difference": 0.0633, "mean_absolute_difference_as_percent_of_the_mean_size": 14.3, "mean_absolute_difference_in_changes_between_members_as_percent_of_their_mean_size": 3.6}, "CCSD(T) on a cluster against r²SCAN+rVV10": {"on_each_member's_sign": {"agree": 2, "disagree": 0, "too_close_to_tell": 1}, "on_each_pair's_order": {"agree": 3, "disagree": 0}, "mean_difference": 0.11, "mean_absolute_difference_as_percent_of_the_mean_size": 24.8, "mean_absolute_difference_in_changes_between_members_as_percent_of_their_mean_size": 7.1}, "RPBE against r²SCAN+rVV10": {"on_each_member's_sign": {"agree": 2, "disagree": 0, "too_close_to_tell": 1}, "on_each_pair's_order": {"agree": 3, "disagree": 0}, "mean_difference": 0.243, "mean_absolute_difference_as_percent_of_the_mean_size": 54.9, "mean_absolute_difference_in_changes_between_members_as_percent_of_their_mean_size": 42.9}}}]}